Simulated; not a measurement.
{"step": "CH2C(CH)OH* → CHC(CH)OH* + H*", "face": "Ni(111)", "about": "Part of a network of reactions for the thermal atomic layer deposition of Ni on itself. The slab was cut from the crystal at rev-vdW-DF2's lattice (a = 3.497 Å), and is 6.1 Å thick, with its lowest 50% of atoms held. It's a magnet in rev-vdW-DF2, with up to 0.7 μB on an atom, and the learned potentials that proposed its structures take no spin. In rev-vdW-DF2's tests of this slab with Cl, CO and an adatom, a finer k-mesh than the energies' moved an energy of adsorption by up to 0.01 eV (0.8%), a wider cell (where the site was the same) by 0.007 eV (0.4%), and more held layers by 0.01 eV (0.6%), where the percentages are of those energies' mean size. r²SCAN+rVV10 makes the clean slab a stronger magnet than rev-vdW-DF2 does (0.81 μB an atom against 0.65), and can stand apart on it: counted from CH₄ and H₂, it puts a C atom 0.48 eV higher, against at most 0.13 on the pure metals without spin.", "method": "Plane-wave PAW DFT in our DFT code. rev-vdW-DF2 made the structures and vibrations, from starts that learned potentials proposed, and r²SCAN+rVV10, optB88-vdW and RPBE are single points on those structures. optB88-vdW is close kin to rev-vdW-DF2, so their agreement shows little, and RPBE has no dispersion, so it binds large fragments too weakly. A star marks what is adsorbed. Each fragment is alone in its cell on a clean face, where a film that grows is crowded and rough. Energies are electronic, with no zero-point energy unless they say so. The slab is Ni64, with its lowest 32 atoms held, in a cell of 0.85 nm² by 22.5 Å, with a dipole correction. Its k-mesh is 2×2 shifted for structures and 3×3 shifted for energies, which are extrapolated from a Gaussian smearing of 0.2 eV. Each energy had a search for lower electronic states. rev-vdW-DF2's also tested for a magnet, and the other methods have spin only where it found one. Wavenumbers are with the slab held still, so by the reduced mass the stretch of a bond to one of its atoms is too low, by up to about half where that atom is much the lighter. Reactants and products are each at their lowest found, and apart, from runs that aren't among those timed here. Atoms count as bonded within 1.22 times the sum of their covalent radii plus 0.1 Å, and hollows of different stacking aren't told apart.", "search": "The learned potential PET-MAD began 18 scans and 40 guesses with the bonds half made, and refined the lowest, which it also tried at 24 other places. Another learned potential climbed from 32 copies of the lowest tops. DFT tried 2 of the lowest paths, and a lower one may exist. Moves between sites and conformers are taken to be faster than the step. One calculator jumped between all these structures, which is the likely cause of any warning on its trajectory's energy.", "known_errors": ["Against 15 barriers of small molecules on Ru, Rh, Ir and NiAl, derived from measurements (three are those of functionals that match molecular beams, one of them RPBE), the mean absolute error was 0.41 eV (46% of the mean size) in rev-vdW-DF2, 0.50 (55%) in r²SCAN+rVV10, 0.35 (39%) in optB88-vdW and 0.16 (18%) in RPBE. On average rev-vdW-DF2 put the 7 from the gas 0.56 eV (77%) too low, the 5 splittings on the surface 0.29 eV (31%) too low and the 3 recombinations 0.28 eV (22%) too high. In rev-vdW-DF2, 29 differences between them of over 0.2 eV (0.87 on average) were 58% off, and 86% had the right sign. So rev-vdW-DF2 missed our pass mark (0.2 eV and 25%, with differences under 50% off and 85% right in sign). RPBE met it. Trends between faces are barely tested. No measured case had a halogen, a precursor or a large ligand, or was on Mo or a silicide.", "A random 162 steps were searched again on PET-MAD alone, about three times as hard and from another seed. In rev-vdW-DF2 its top was over 0.1 eV lower (about 14% of a typical barrier) in 24, and that much higher in 11. Only 10 of the lower ones were converged saddles that lead to the products, and those were at most 0.5 eV lower.", "As a test of the program alone, VASP made r²SCAN+rVV10 single points on the same structures for 1099 steps of smaller fragments without spin. Its barriers differed from our DFT code's by a mean 0.004 eV (0.6% of their mean size), and by at most 0.03."], "outcome": "The top is a saddle that was converged on DFT's forces, with a negative curvature along its mode. DFT relaxations from its two sides gave the structures before and after it. Those could stop at 0.05 eV/Å, so either may be a shelf and no true minimum.", "top_above_the_reactants_eV": {"rev-vdW-DF2": 0.48, "r²SCAN+rVV10": 0.53, "optB88-vdW": 0.52, "RPBE": 0.51, "range": "0.05 eV, 10% of their mean size (0.05 eV without RPBE)"}, "reaction_energy_eV": {"rev-vdW-DF2": -0.16, "r²SCAN+rVV10": -0.09, "optB88-vdW": -0.13, "RPBE": -0.11, "range": "0.07 eV, 57% of their mean size (0.07 eV without RPBE)", "signs": "agree"}, "rates": {"about": "By transition-state theory, at kT/h over the highest in free energy of the top and the two sides, with no tunnelling, diffusion or count of equivalent paths. Where two fragments meet, a constant is per site, and is to be multiplied by both coverages. The adsorbate's atoms vibrate harmonically on a rigid slab, with imaginary modes and those under 50 cm⁻¹ raised to that, which understates the entropy of what is loosely bound.", "°C": [200, 300, 400], "forward": {"rev-vdW-DF2_zero_point_change_to_the_top_eV": -0.13, "rev-vdW-DF2_prefactor_over_the_top_at_300_°C_per_s": "1.1e+13", "log10_rate_constant_per_s": {"rev-vdW-DF2": [9.2, 10.0, 10.5], "r²SCAN+rVV10": [8.6, 9.4, 10.0], "optB88-vdW": [8.8, 9.6, 10.2], "RPBE": [8.8, 9.6, 10.2], "range": [0.6, 0.6, 0.5], "range_without_RPBE": [0.6, 0.6, 0.5]}}, "backward": {"rev-vdW-DF2_zero_point_change_to_the_top_eV": -0.03, "rev-vdW-DF2_prefactor_over_the_top_at_300_°C_per_s": "1.4e+13", "log10_rate_constant_per_s": {"rev-vdW-DF2": [6.6, 7.8, 8.6], "r²SCAN+rVV10": [6.7, 7.9, 8.7], "optB88-vdW": [6.4, 7.6, 8.5], "RPBE": [6.7, 7.9, 8.7], "range": [0.3, 0.3, 0.2], "range_without_RPBE": [0.3, 0.3, 0.2]}}}, "in_rev-vdW-DF2": {"apart": {"CH2C(CH)OH*": "C to 3 Ni (×2); C to 1 Ni", "CHC(CH)OH*": "C to 3 Ni (×2); C to 1 Ni", "H*": "H to 3 Ni"}, "along_the_path": {"before": {"eV_against_the_top_on_the_structures_mesh": -0.49, "parting_C4–H5_Å": 1.13, "bonded": "C to 3 Ni (×2); C to 1 Ni"}, "top": {"eV_against_the_top_on_the_structures_mesh": 0.0, "parting_C4–H5_Å": 1.69, "bonded": "C to 3 Ni (×2); C to 1 Ni; H to 1 Ni"}, "after": {"eV_against_the_top_on_the_structures_mesh": -0.6, "parting_C4–H5_Å": 2.84, "bonded": "C to 3 Ni (×2); C to 1 Ni; H to 3 Ni"}}, "at_the_top": {"bonds_to_the_slab_Å": {"C1–Ni(s)": [1.9, 2.05, 2.1], "C3–Ni(s)": [2.09], "C4–Ni(s)": [1.89, 2.13, 2.17], "H5–Ni(s)": [1.49]}, "own_bonds_Å": {"C1–H2": 1.11, "C1–C3": 1.43, "C3–C4": 1.44, "C4–H6": 1.11, "C3–O7": 1.36, "O7–H8": 0.98}, "bader_charge_e": -0.62, "bader_charges_e": {"C1": -0.37, "H2": 0.03, "C3": 0.48, "C4": -0.3, "H5": -0.03, "H6": 0.07, "O7": -1.06, "H8": 0.56}, "work_function_eV": {"clean": 5.33, "with_it": 4.64}, "d_band_centre_of_the_bonded_atoms_when_clean_eV": -1.46, "moment_of_the_cell_μB": {"clean": 41.45, "with_it": 39.87}, "largest_move_of_a_slab_atom_Å": 0.12, "wavenumbers_cm-1": "840i 99 121 217 270 281 327 358 416 537 594 631 678 817 893 1061 1084 1138 1309 1371 1851 2816 2922 3625", "structure_Å": "C1 0.00 0.00 1.45; H2 0.88 0.23 2.09; C3 -1.25 0.32 2.07; C4 -2.51 -0.08 1.51; H5 -2.60 -1.77 1.48; H6 -3.36 0.13 2.18; O7 -1.32 1.03 3.23; H8 -0.44 1.39 3.45; Ni(s) 0.02 -1.29 0.06; Ni(s) -1.27 0.97 0.08; Ni(s) 1.22 0.88 0.06; Ni(s) -2.53 -1.30 0.06; Ni(s) -3.74 0.88 0.06"}}, "run_times": ["a search for a fragment's poses with the learned potential PET-MAD (72 atoms): 556 s on 16 vCPUs (AMD EPYC).", "a search for a step's saddles with the learned potential PET-MAD (72 atoms): 865 s on 16 vCPUs (AMD EPYC).", "rev-vdW-DF2 search for a saddle and its ends in our DFT code, with the learned potential PET-MAD choosing the steps (72 atoms): 1,200 s on 16 vCPUs (AMD EPYC).", "rev-vdW-DF2 relaxation of a slab in our DFT code (64 atoms): 78 s on 16 vCPUs (AMD EPYC).", "rev-vdW-DF2 single point on a slab in our DFT code, with a search for lower electronic states, 3 runs (64 to 72 atoms): 145 to 337 s each on 16 vCPUs (AMD EPYC, Intel Xeon).", "r²SCAN+rVV10 single point on a slab in our DFT code, with a search for lower electronic states, 2 runs (64 to 72 atoms): 429 to 550 s each on 16 vCPUs (AMD EPYC, Intel Xeon).", "optB88-vdW single point on a slab in our DFT code, with a search for lower electronic states, 2 runs (64 to 72 atoms): 158 to 180 s each on 16 vCPUs (AMD EPYC).", "RPBE single point on a slab in our DFT code, with a search for lower electronic states, 2 runs (64 to 72 atoms): 182 to 316 s each on 16 vCPUs (AMD EPYC, Intel Xeon).", "searches for saddles and their ends with a learned potential, and not DFT (72 atoms): 24 s on one shared H100.", "rev-vdW-DF2 force constants of an adsorbate by finite differences in our DFT code, 2 runs (72 atoms): 608 to 796 s each on 16 vCPUs (AMD EPYC, Intel Xeon)."]}